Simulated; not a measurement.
{"formula": "TiCo6Si6", "space_group": "P6/mmm", "property": "optical response and colour of a metal", "method": {"name": "r²SCAN", "program": "dft", "known_error": "In our tests on 21 metals, its reflectance near 633 nm missed the measured one by 4 percentage points in the median, but by 19 to 28 in copper, TiN and AuAl₂, and in an earlier test by 38 in VN."}, "notes": ["The spectrum is that of independent particles, without local fields or spin–orbit coupling. The free electrons' damping isn't calculated, but taken as 0.1 eV. The transitions between bands are smeared by 0.1 eV, and their lifetimes, which would smooth peaks and dips, are left out.", "A reflectance is a flat surface's at normal incidence, and the colour is that of its mirror reflection in daylight. They and ε are means over polarisations. The film is free-standing and has that mean ε, and the sunlight is AM1.5G. The sphere is far smaller than the wavelength, and a value for a range is a mean over photon energy. The dip is the lowest clear local minimum from 390 to 750 nm, and its place is only rough.", "These are the figures of the magnetic order that is given, and can change much with that order. The plasma energy and colour can be far off if the moments are false.", "The lowest plasmon is taken as the first energy at which ε₁ rises through zero with an ε₂ under 2, or under 5 if that zero is sharp. The strongest peak of energy loss can lie far higher. Over 8 eV ε₁ often grazes zero, so the plasmon can be many eV wide, and another zero could have counted. Its energy hasn't been tested against measurement.", "The remaining notes are on the crystal's structure and ground state.", "r²SCAN puts the magnetic metals Cr, Fe and Co too low in energy beside many of their compounds, so one that has been made can seem unstable, most of all where that element is among its competing phases.", "r²SCAN can give a metal moments that are too large, or that the real one lacks, and can choose the wrong order."], "caution": "The crystal's structure or ground state is in some doubt; see the notes after the results.", "structure": {"cell": {"a": 4.814, "c": 7.41}, "sites": [["Ti", "1a", 0, 0, 0], ["Co", "6i", 0.5, 0, 0.2491], ["Si", "2c", "1/3", "2/3", 0], ["Si", "2d", "1/3", "2/3", 0.5], ["Si", "2e", 0, 0, 0.3395]], "relaxed_in": "r²SCAN", "starting_structure": "a guess, made by putting other elements into a known structure and scaling its cell"}, "values": {"unscreened_plasma_energy_of_free_electrons_eV": 3.39, "least_unscreened_plasma_energy_over_polarisations_eV": 2.14, "polarisation_of_plasmon_and_onset": "along c", "lowest_plasmon_eV": 20.95, "interband_onset_eV": null, "reflectance_percent": {"450 nm": 41, "550 nm": 41, "633 nm": 42, "650 nm": 42}, "permittivity_at_633_nm": {"ε1": 3.7, "ε2": 14}, "dip_in_reflectance": {"wavelength_nm": 490, "reflectance_percent": 40}, "interband_ε2": {"0.5 eV": 66, "0.75 eV": 34, "1 eV": 27, "1.25 eV": 28, "1.5 eV": 23, "2 eV": 13, "3 eV": 17, "5 eV": 11}, "colour_CIELAB": {"L*": 70, "a*": 2, "b*": -1, "C*": 3}, "sunlight_absorbed_by_an_opaque_piece_percent": 47, "daylight_through_a_10_nm_film_percent": 35, "width_of_hyperbolic_range_eV": 0.19, "absorption_of_a_small_sphere_in_water_um2_per_um3": {"400 to 700 nm": 12, "700 to 1350 nm": 5.7}, "mean_interband_ε2_from_800_to_2500_nm": 33}, "ground_state": {"method": "r²SCAN", "program": "dft", "energy_above_hull_meV_per_atom": 102, "magnetic_order": "ferromagnetic", "kind_of_order_is_decided_in_this_method": false}, "notes_on_the_results": {"notes": ["The free electrons' plasma energy is 3.39 eV (2.1 across c and 5.0 along c). The plasmon is given for light polarised along c, where the crystal conducts best. That polarisation's ε₁ first rises through zero at 1.71 eV, but with an ε₂ of 15 that is too damped to count as a plasmon. The lowest zero that is sharp, or has little loss, is the plasmon at 20.95 eV.", "Up to 8 eV, the mean ε₂ of the transitions between bands has a local peak of 18 at 3.1 eV. For light polarised along c, the ε₂ of the transitions between bands is already over 1 at 0.3 eV, the lowest energy that is looked at, so no onset is given. A clear window, in which it stays under 1 just above the plasmon, is looked for only where the plasmon lies under 5 eV.", "At 633 nm, by axis, ε is 4.9 + 10i across c and 1.3 + 21i along c. Depending on the polarisation, it reflects 36% across c and 53% along c, a contrast of 17 points.", "Between 0.5 and 5 eV, a small sphere of it in water absorbs with its most prominent peak at 1.78 eV, where its cross-section for each volume is 14 μm² per μm³ and ε is 0.20 + 11i for the polarisation that absorbs most. By 5 eV that cross-section has risen further, to 35. The sphere's plasmon needs ε₁ near −3.5 and a small ε₂.", "From 0.66 eV to 0.85 eV the crystal is hyperbolic: ε₁ is negative for one polarisation and positive for another, and in both larger in size than ε₂. The loss matters least at 0.75 eV, where ε is 24 + 22i across c and −85 + 66i along c. Its lower end is set by the negative ε₁, and just beyond it ε is −103 + 104i along c. Its upper end is set by the positive ε₁, and just beyond it ε is 25 + 25i across c.", "The remaining notes are on the crystal's structure and ground state.", "The magnetic order is undecided, since the lowest states are too close to rank with confidence."]}, "run_times": {"this_property": ["r²SCAN single point with independent-particle optics (13 atoms, 1,152 k-points, 154 bands, k·p interpolation between the k-points, spin-polarised): 2.1 min on 16 vCPUs (AMD EPYC)."]}}